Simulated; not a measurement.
{"formula": "CaCuSb2", "space_group": "P4/nmm", "property": "electric field gradients and quadrupole couplings", "method": {"name": "r²SCAN", "program": "dft", "known_error": "In our tests on 74 crystals, 83 quadrupole couplings of various elements lay typically 10% from the measured ones, and within 25% four times in five, though small ones can be far off."}, "notes": ["The gradients are for atoms at rest. Vzz is the tensor's principal value of largest size. A coupling is the size of eQVzz/h, for the isotope's tabulated quadrupole moment Q (Stone, IAEA, INDC(NDS)-0833, 2021). A site's number counts its element's sites in the structure's order.", "Spin–orbit coupling is left out, which can move the gradients at and beside Sb. In our tests it moved some heavy elements' by next to nothing, and Bi's in Bi₂Se₃ by over half."], "caution": "Some of these results are doubtful; see the notes after them.", "structure": {"origin_choice": 2, "cell": {"a": 4.352, "c": 10.141}, "sites": [["Ca", "2c", 0.25, 0.25, 0.2455], ["Cu", "2a", 0.75, 0.25, 0], ["Sb", "2b", 0.75, 0.25, 0.5], ["Sb", "2c", 0.25, 0.25, 0.8571]], "relaxed_in": "r²SCAN", "starting_structure": "a calculated one from the Alexandria database"}, "values": {"sites": {"Ca": {"Vzz_1e21_V_per_m2": 0.16, "asymmetry": 0.0, "isotope": "43Ca", "quadrupole_coupling_size_MHz": 0.159, "highest_NQR_line_MHz": 0.034}, "Cu": {"Vzz_1e21_V_per_m2": 0.23, "asymmetry": 0.0, "Vzz_axis": "along c", "isotope": "63Cu", "quadrupole_coupling_size_MHz": 1.21, "highest_NQR_line_MHz": 0.607}, "Sb1": {"Vzz_1e21_V_per_m2": -37.0, "asymmetry": 0.0, "isotope": "121Sb", "quadrupole_coupling_size_MHz": 486, "highest_NQR_line_MHz": 146}, "Sb2": {"Vzz_1e21_V_per_m2": 7.86, "asymmetry": 0.0, "isotope": "121Sb", "quadrupole_coupling_size_MHz": 103, "highest_NQR_line_MHz": 31.0}}}, "ground_state": {"method": "r²SCAN", "program": "dft", "energy_above_hull_meV_per_atom": 44, "magnetic_order": "none"}, "notes_on_the_results": {"notes": ["At Cu, a coarser mesh of k-points changes the gradient by 9%.", "By Löwdin's projections, Cu's d orbitals hold 9.75 electrons, and dxy + dx²−y² − (dxz + dyz)/2 − dz² is −0.01, with z along the axis of Vzz. These counts move charge from anions to cations, so they compare only between sites with like neighbours, and to about 0.03 electron. A positive imbalance makes Vzz more positive, but uneven p orbitals, which aren't counted, often outweigh it.", "At Ca, Sb1 and Sb2, a coarser mesh of k-points may change the gradient by up to a quarter, or by 0.04 × 10²¹ V/m² where it is small."]}, "run_times": {"this_property": ["r²SCAN single point with electric field gradients (8 atoms, 2,028 k-points): 14 s on 16 vCPUs (AMD EPYC).", "r²SCAN single point with electric field gradients (8 atoms, 968 k-points): 25 s on 4 vCPUs (AMD EPYC).", "r²SCAN single point (8 atoms, 486 k-points): 18 s on 4 vCPUs (AMD EPYC).", "Together these used 6.6 vCPU-minutes."]}}